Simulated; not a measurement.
{"formula": "HoCr2Si2", "space_group": "I4/mmm", "property": "optical response and colour of a metal", "method": {"name": "r²SCAN", "program": "our DFT code", "known_error": "In our tests on 21 metals, its reflectance near 633 nm missed the measured one by 4 percentage points in the median, but by 19 to 28 in copper, TiN and AuAl₂, and in an earlier test by 38 in VN."}, "notes": ["The spectrum is that of independent particles, without local fields or spin–orbit coupling. The free electrons' damping isn't calculated, but taken as 0.1 eV. The transitions between bands are smeared by 0.1 eV, and their lifetimes, which would smooth peaks and dips, are left out.", "A reflectance is a flat surface's at normal incidence, and the colour is that of its mirror reflection in daylight. They and ε are means over polarisations. The film is free-standing and has that mean ε, and the sunlight is AM1.5G. The sphere is far smaller than the wavelength, and a value for a range is a mean over photon energy. The dip is the lowest clear local minimum from 390 to 750 nm, and its place is only rough.", "These are the figures of the magnetic order that is given, and can change much with that order. The plasma energy and colour can be far off if the moments are false. The 4f electrons of Ho are held in the core, so every transition from or to them is missing.", "The lowest plasmon is taken as the first energy at which ε₁ rises through zero with an ε₂ under 2, or under 5 if that zero is sharp. The strongest peak of energy loss can lie far higher. Over 8 eV ε₁ often grazes zero, so the plasmon can be many eV wide, and another zero could have counted. Its energy hasn't been tested against measurement.", "The remaining notes are on the crystal's structure and ground state.", "Ho is calculated as trivalent, with its 4f electrons held in the core, so their moment and levels are left out. Its PAW file is pslibrary's, regenerated with an added f projector that was set by agreement with VASP.", "r²SCAN can give a metal moments that are too large, or that the real one lacks, and can choose the wrong order.", "r²SCAN's large moments on Cr made several metals' volumes over 5% too large in our tests."], "values": {"unscreened_plasma_energy_of_free_electrons_eV": 3.1, "least_unscreened_plasma_energy_over_polarisations_eV": 2.66, "polarisation_of_plasmon_and_onset": "across c", "lowest_plasmon_eV": 17.53, "interband_onset_eV": null, "reflectance_percent": {"450 nm": 40, "550 nm": 50, "633 nm": 55, "650 nm": 53}, "permittivity_at_633_nm": {"ε1": 12, "ε2": 28}, "dip_in_reflectance": {"wavelength_nm": 460, "reflectance_percent": 40}, "interband_ε2": {"0.5 eV": 8.1, "0.75 eV": 27, "1 eV": 24, "1.25 eV": 18, "1.5 eV": 12, "2 eV": 29, "3 eV": 18, "5 eV": 7.3}, "colour_CIELAB": {"L*": 77, "a*": 3, "b*": 9, "C*": 10}, "sunlight_absorbed_by_an_opaque_piece_percent": 51, "daylight_through_a_10_nm_film_percent": 24, "width_of_hyperbolic_range_eV": 0.0, "absorption_of_a_small_sphere_in_water_um2_per_um3": {"400 to 700 nm": 12, "700 to 1350 nm": 5.0}, "mean_interband_ε2_from_800_to_2500_nm": 19}, "structure": {"cell": {"a": 3.957, "c": 10.677}, "sites": [["Ho", "2a", 0, 0, 0], ["Cr", "4d", 0, 0.5, 0.25], ["Si", "4e", 0, 0, 0.389]], "relaxed_in": "r²SCAN", "starting_structure": "a measured one from the Crystallography Open Database"}, "ground_state": {"method": "r²SCAN", "program": "our DFT code", "energy_above_hull_meV_per_atom": 0, "magnetic_order_without_4f_moments": "antiferromagnetic"}, "notes_on_the_results": {"notes": ["The free electrons' plasma energy is 3.10 eV (3.3 across c and 2.7 along c). The plasmon is given for light polarised across c, where the crystal conducts best. That polarisation's ε₁ first rises through zero at 0.50 eV, but with an ε₂ of 17 that is too damped to count as a plasmon. The lowest zero that is sharp, or has little loss, is the plasmon at 17.53 eV.", "Up to 8 eV, the mean ε₂ of the transitions between bands has local peaks of 26 at 0.8 eV, 29 at 2.0 eV, 18 at 3.0 eV and 8.8 at 7.2 eV. For light polarised across c, the ε₂ of the transitions between bands is already over 1 at 0.3 eV, the lowest energy that is looked at, so no onset is given. A clear window, in which it stays under 1 just above the plasmon, is looked for only where the plasmon lies under 5 eV.", "At 633 nm, depending on the polarisation, it reflects 53% across c and 58% along c, a contrast of 5 points.", "Between 0.5 and 5 eV, a small sphere of it in water absorbs with its most prominent peak at 2.60 eV, where its cross-section for each volume is 17 μm² per μm³ and ε is 2.3 + 11i for the polarisation that absorbs most. By 5 eV that cross-section has risen further, to 59. The sphere's plasmon needs ε₁ near −3.5 and a small ε₂.", "From 4.74 eV to 5.66 eV, ε₁ is negative for one polarisation and positive for another, and that is the widest of several such stretches. But to count as hyperbolic it has to be larger in size than ε₂ in both, and no such range is 0.05 eV wide. Within that stretch it comes nearest at 5.49 eV, where ε is 1.5 + 7.1i across c and −1.2 + 5.7i along c."]}, "run_times": {"this_property": ["Our DFT code, r²SCAN single point with independent-particle optics (5 atoms, 1,125 k-points, 41 empty bands, spin-polarised): 8.8 min on 4 vCPUs (AMD EPYC)."]}}